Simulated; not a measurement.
{"material": "Zr(0001) on SrO(001) (rock salt structure)", "family": "metal films on oxides and halides", "design": {"metal": "Zr(0001)", "substrate": "SrO(001)"}, "interface": "Zr(0001) on SrO(001) (rock salt structure)", "metal_structure": "hcp", "model": "A clean film on a clean face, at 0 K. It is strained to a common cell with at least six of its atoms to a layer, and never to a smaller one or a multiple of that, even where the two lattices match, so it usually meets the face at many different sites. The work of adhesion is the work to part them, or twice the metal's surface energy if that is less. The contact angle follows from it by the Young–Dupré equation.", "method": "r²SCAN+rVV10 with PAW at 450 eV, in the DFT code. The learned potential PET-MAD searched for the face's reconstruction and the film's placing, and DFT relaxed the lowest that it found, with the ceramic's lower half held and the film's outer layers rigid. There is no dipole correction. Each material's crystal and surface energy, and an insulator's band edges, were calculated once beforehand, and aren't among this design's timed runs.", "check_against_measurements": {"summary": "The work of adhesion was compared with published wetting, mostly read at second hand (Harding 1970, Ogino 1973, Li 1992, Gladkikh 2015, and others). Nearly all is of liquid drops, whose works were divided by 0.78, the median ratio of the liquids' measured tensions to the calculated surface energies. On 46 pairs, changes were 0.73 J/m² off, against 0.84 for predicting none, but changes of substrate alone were no better than predicting none, and Fe, Co and Ni on silica came out about 1 J/m² too low. So the least change is supported only for a change of metal. A single contact angle, fitted to all pairs, does better, at 0.60. Pairs that reacted in the laboratory were left out, though some are allowed here, such as Ti on MgO. The angle was not scored, and the height and the barrier are unchecked. Three pairs that were found later, on Y₂O₃ and BaTiO₃, were missed by 0.4 to 0.6 J/m², and leave those figures nearly as they are. Only 16 of the listed crystals were compared, so the rest are unchecked, as are films of Sb, Bi and compounds.", "properties": {"work of adhesion": {"bar": "missed, with an error in a change of 0.73 J/m² where at most 0.45 was allowed, and 73% of signs right where 80% were needed", "least_change_taken_as_resolved": "0.8 J/m²"}}, "failed": {"a work of adhesion's change between two substrates": "an error in a change of 0.68 J/m², against a bar of 0.45 and 0.60 for predicting no change"}}, "warnings": ["A barrier below about 1 eV may be no barrier at all, since r²SCAN's Fermi level stops near its own conduction edge, which lies up to 0.8 eV below HSE06's."], "work_of_adhesion_J_per_m2": 1.33, "work_to_part_J_per_m2": 1.33, "work_to_part_before_sides_relax_J_per_m2": 2.36, "work_to_part_by_PET_MAD_J_per_m2": 1.14, "given_back_as_sides_relax_J_per_m2": {"film": 0.56, "ceramic": 0.47}, "contact_angle_degrees": 109, "metal_surface_energy_J_per_m2": 1.95, "ceramic_surface_energy_mean_of_both_faces_J_per_m2": 0.76, "first_layer_above_highest_ceramic_atom_angstrom": 2.59, "first_layer_to_nearest_ceramic_atom": {"Zr–O": {"least_angstrom": 2.13, "mean_angstrom": 3.14, "film_atoms": 15, "film_atoms_near_the_least": 7, "near_means_within_angstrom": 0.35}, "Zr–Sr": {"least_angstrom": 3.26, "mean_angstrom": 3.44, "film_atoms": 15, "film_atoms_near_the_least": 13, "near_means_within_angstrom": 0.35}}, "in_the_top_angstrom_of_a_cell_of_the_bare_face": "1 Sr and 1 O", "area_angstrom2": 132.1, "film_principal_strains": [0.0054, -0.0325], "angle_as_laid_between_film_shortest_in_plane_bond_and_face_shortest_repeat_degrees": 4.4, "k_mesh": [2, 2, 1], "electron_barrier_with_HSE06_edges_eV": 0.75, "ceramic_HSE06_gap_on_its_mesh_eV": 4.79, "barrier_range_over_the_middle_atoms_eV": 0.87, "barrier_definition": "The bulk's HSE06 conduction edge, lined up on the electrostatic potential at the slab's middle atoms, less the slab's r²SCAN+rVV10 Fermi level. The range is the span of those atoms' line-ups. That span is between single sites of a thin, relaxed slab, and isn't the mean's error. In 173 test designs the innermost atoms alone moved the mean by at most about 0.25 eV.", "bulk_HSE06_and_r2SCAN_edges_seconds_on_16_CPUs": 6, "structure_relaxed_by_PET_MAD": {"cell_angstrom": [[3.635, 10.904, 0.0], [-10.904, 3.635, 0.0], [0.0, 0.0, 29.698]], "elements": ["O", "O", "O", "O", "O", "O", "O", "O", "O", "O", "Sr", "Sr", "Sr", "Sr", "Sr", "Sr", "Sr", "Sr", "Sr", "Sr", "O", "O", "O", "O", "O", "O", "O", "O", "O", "O", "Sr", "Sr", "Sr", "Sr", "Sr", "Sr", "Sr", "Sr", "Sr", "Sr", "O", "O", "O", "O", "O", "O", "O", "O", "O", "O", "Sr", "Sr", "Sr", "Sr", "Sr", "Sr", "Sr", "Sr", "Sr", "Sr", "O", "O", "O", "O", "O", "O", "O", "O", "O", "O", "Sr", "Sr", "Sr", "Sr", "Sr", "Sr", "Sr", "Sr", "Sr", "Sr", "Zr", "Zr", "Zr", "Zr", "Zr", "Zr", "Zr", "Zr", "Zr", "Zr", "Zr", "Zr", "Zr", "Zr", "Zr", "Zr", "Zr", "Zr", "Zr", "Zr", "Zr", "Zr", "Zr", "Zr", "Zr", "Zr", "Zr", "Zr", "Zr", "Zr", "Zr", "Zr", "Zr", "Zr", "Zr", "Zr", "Zr", "Zr", "Zr", "Zr", "Zr", "Zr", "Zr", "Zr", "Zr", "Zr", "Zr", "Zr", "Zr", "Zr", "Zr", "Zr", "Zr", "Zr", "Zr", "Zr", "Zr", "Zr", "Zr", "Zr"], "positions_angstrom": [[-5.452, 5.451, 5.555], [-5.452, 9.086, 5.555], [-5.452, 12.721, 5.555], [-1.817, 5.451, 5.555], [-1.817, 9.086, 5.555], [-1.817, 12.721, 5.555], [-9.087, 5.451, 5.555], [-9.087, 9.086, 5.555], [1.817, 9.086, 5.555], [-1.817, 1.817, 5.555], [-7.27, 3.634, 5.5], [-7.27, 7.269, 5.5], [-7.27, 10.904, 5.5], [-3.635, 3.634, 5.5], [-3.635, 7.269, 5.5], [-3.635, 10.904, 5.5], [-7.27, 14.538, 5.5], [-0.0, 3.634, 5.5], [-0.0, 7.269, 5.5], [-0.0, 10.904, 5.5], [-7.27, 3.635, 8.036], [-7.27, 7.27, 8.036], [-7.27, 10.904, 8.036], [-3.635, 3.635, 8.036], [-3.635, 7.27, 8.036], [-3.635, 10.904, 8.036], [-0.0, 0.0, 8.036], [-0.0, 3.635, 8.036], [-0.0, 7.27, 8.036], [-0.0, 10.904, 8.036], [-5.452, 5.452, 8.036], [-5.452, 9.087, 8.036], [-5.452, 12.722, 8.036], [-1.817, 5.452, 8.036], [-1.817, 9.087, 8.036], [-5.452, 1.817, 8.036], [-9.087, 5.452, 8.036], [1.817, 5.452, 8.036], [1.817, 9.087, 8.036], [-1.817, 1.817, 8.036], [-5.476, 5.41, 10.706], [-5.495, 9.11, 10.751], [-5.416, 12.698, 10.672], [-1.782, 5.409, 10.768], [-1.84, 9.095, 10.659], [-5.496, 1.842, 10.67], [-9.036, 5.468, 10.669], [1.812, 5.443, 10.822], [1.808, 9.012, 10.638], [-1.815, 1.871, 10.674], [-7.246, 3.632, 10.548], [-7.268, 7.278, 10.636], [-7.28, 10.892, 10.639], [-3.594, 3.62, 10.608], [-3.624, 7.271, 10.599], [-3.665, 10.887, 10.572], [-0.026, 0.008, 10.521], [-0.01, 3.624, 10.654], [-0.015, 7.262, 10.63], [-0.006, 10.901, 10.542], [-7.117, 3.618, 13.576], [-7.346, 7.137, 13.571], [-7.285, 11.004, 13.56], [-3.58, 3.496, 13.619], [-3.614, 7.283, 12.965], [-3.756, 11.017, 13.604], [-10.887, 3.633, 12.88], [0.015, 3.451, 13.636], [0.0, 7.383, 13.582], [-0.044, 10.896, 12.91], [-5.336, 5.486, 13.249], [-5.387, 8.968, 13.436], [-5.506, 12.838, 13.193], [-1.888, 5.538, 13.448], [-1.87, 9.167, 13.24], [-1.752, 12.621, 13.196], [-9.115, 5.292, 13.178], [-9.095, 9.074, 13.458], [1.796, 9.245, 13.172], [-1.817, 1.596, 13.373], [-7.263, 11.264, 15.643], [-9.03, 13.524, 16.718], [-11.856, 14.746, 16.561], [-3.903, 11.283, 15.732], [-7.132, 17.756, 15.733], [-10.951, 17.886, 15.74], [-14.186, 18.181, 15.698], [-6.2, 14.438, 16.533], [-5.472, 20.017, 16.9], [-8.878, 19.95, 16.845], [-12.042, 20.487, 16.687], [-3.936, 17.718, 15.716], [-10.812, 11.294, 15.682], [-10.052, 23.03, 16.631], [-2.096, 19.861, 16.86], [-6.184, 10.942, 18.872], [-7.52, 13.77, 19.146], [-10.714, 13.914, 19.108], [-13.936, 14.099, 18.876], [-5.838, 16.442, 18.716], [-9.073, 16.48, 18.118], [-12.217, 16.86, 18.732], [-4.357, 13.343, 18.855], [-3.964, 18.866, 19.101], [-7.298, 19.067, 19.136], [-10.465, 19.277, 19.114], [-2.833, 15.943, 18.896], [-5.564, 22.037, 19.02], [-8.59, 22.103, 19.01], [-11.688, 22.223, 19.164], [-7.497, 11.807, 21.629], [-8.951, 14.715, 21.629], [-12.101, 14.957, 21.629], [-4.347, 11.565, 21.629], [-7.255, 17.38, 21.629], [-10.405, 17.622, 21.629], [-13.555, 17.865, 21.629], [-5.801, 14.472, 21.629], [-5.558, 20.046, 21.629], [-8.709, 20.288, 21.629], [-11.859, 20.53, 21.629], [-4.105, 17.138, 21.629], [-10.647, 12.049, 21.629], [-10.162, 23.196, 21.629], [-2.408, 19.803, 21.629], [-5.962, 10.757, 24.198], [-7.416, 13.665, 24.198], [-10.566, 13.907, 24.198], [-13.716, 14.149, 24.198], [-5.72, 16.33, 24.198], [-8.87, 16.572, 24.198], [-12.02, 16.815, 24.198], [-4.266, 13.422, 24.198], [-4.024, 18.996, 24.198], [-7.174, 19.238, 24.198], [-10.324, 19.48, 24.198], [-2.57, 16.088, 24.198], [-5.478, 21.903, 24.198], [-8.628, 22.146, 24.198], [-11.778, 22.388, 24.198]]}, "structure_relaxed_by_DFT": {"cell_angstrom": [[3.635, 10.904, 0.0], [-10.904, 3.635, 0.0], [0.0, 0.0, 29.698]], "elements": ["O", "O", "O", "O", "O", "O", "O", "O", "O", "O", "Sr", "Sr", "Sr", "Sr", "Sr", "Sr", "Sr", "Sr", "Sr", "Sr", "O", "O", "O", "O", "O", "O", "O", "O", "O", "O", "Sr", "Sr", "Sr", "Sr", "Sr", "Sr", "Sr", "Sr", "Sr", "Sr", "O", "O", "O", "O", "O", "O", "O", "O", "O", "O", "Sr", "Sr", "Sr", "Sr", "Sr", "Sr", "Sr", "Sr", "Sr", "Sr", "O", "O", "O", "O", "O", "O", "O", "O", "O", "O", "Sr", "Sr", "Sr", "Sr", "Sr", "Sr", "Sr", "Sr", "Sr", "Sr", "Zr", "Zr", "Zr", "Zr", "Zr", "Zr", "Zr", "Zr", "Zr", "Zr", "Zr", "Zr", "Zr", "Zr", "Zr", "Zr", "Zr", "Zr", "Zr", "Zr", "Zr", "Zr", "Zr", "Zr", "Zr", "Zr", "Zr", "Zr", "Zr", "Zr", "Zr", "Zr", "Zr", "Zr", "Zr", "Zr", "Zr", "Zr", "Zr", "Zr", "Zr", "Zr", "Zr", "Zr", "Zr", "Zr", "Zr", "Zr", "Zr", "Zr", "Zr", "Zr", "Zr", "Zr", "Zr", "Zr", "Zr", "Zr", "Zr", "Zr"], "positions_angstrom": [[-5.452, 5.451, 5.555], [-5.452, 9.086, 5.555], [-5.452, 12.721, 5.555], [-1.817, 5.451, 5.555], [-1.817, 9.086, 5.555], [-1.817, 12.721, 5.555], [-9.087, 5.451, 5.555], [-9.087, 9.086, 5.555], [1.817, 9.086, 5.555], [-1.817, 1.817, 5.555], [-7.27, 3.634, 5.5], [-7.27, 7.269, 5.5], [-7.27, 10.904, 5.5], [-3.635, 3.634, 5.5], [-3.635, 7.269, 5.5], [-3.635, 10.904, 5.5], [-7.27, 14.538, 5.5], [-0.0, 3.634, 5.5], [-0.0, 7.269, 5.5], [-0.0, 10.904, 5.5], [-7.27, 3.635, 8.036], [-7.27, 7.27, 8.036], [-7.27, 10.904, 8.036], [-3.635, 3.635, 8.036], [-3.635, 7.27, 8.036], [-3.635, 10.904, 8.036], [0.0, 0.0, 8.036], [0.0, 3.635, 8.036], [0.0, 7.27, 8.036], [0.0, 10.904, 8.036], [-5.452, 5.452, 8.036], [-5.452, 9.087, 8.036], [-5.452, 12.722, 8.036], [-1.817, 5.452, 8.036], [-1.817, 9.087, 8.036], [-5.452, 1.817, 8.036], [-9.087, 5.452, 8.036], [1.817, 5.452, 8.036], [1.817, 9.087, 8.036], [-1.817, 1.817, 8.036], [-5.472, 5.419, 10.67], [-5.506, 9.116, 10.693], [-5.421, 12.708, 10.623], [-1.776, 5.413, 10.716], [-1.839, 9.104, 10.605], [-5.497, 1.846, 10.625], [-9.045, 5.473, 10.618], [1.809, 5.452, 10.795], [1.806, 9.028, 10.608], [-1.818, 1.878, 10.632], [-7.24, 3.639, 10.574], [-7.266, 7.28, 10.658], [-7.29, 10.901, 10.67], [-3.599, 3.631, 10.64], [-3.626, 7.273, 10.574], [-3.669, 10.884, 10.599], [-0.038, 0.008, 10.502], [-0.008, 3.634, 10.674], [-0.022, 7.279, 10.667], [-0.013, 10.9, 10.528], [-7.142, 3.623, 13.488], [-7.366, 7.115, 13.51], [-7.283, 11.055, 13.487], [-3.597, 3.509, 13.533], [-3.607, 7.312, 12.898], [-3.762, 11.021, 13.519], [-10.901, 3.658, 12.833], [0.022, 3.442, 13.573], [-0.016, 7.437, 13.518], [-0.056, 10.92, 12.861], [-5.298, 5.514, 13.242], [-5.425, 8.974, 13.389], [-5.518, 12.856, 13.122], [-1.866, 5.553, 13.421], [-1.894, 9.168, 13.215], [-1.762, 12.629, 13.144], [-9.126, 5.295, 13.104], [-9.094, 9.118, 13.441], [1.793, 9.272, 13.162], [-1.834, 1.634, 13.283], [-7.184, 11.364, 15.628], [-9.027, 13.626, 16.635], [-11.917, 14.799, 16.482], [-3.969, 11.264, 15.653], [-7.161, 17.728, 15.686], [-10.944, 17.88, 15.696], [-14.156, 18.142, 15.635], [-6.132, 14.417, 16.434], [-5.47, 20.069, 16.738], [-8.9, 19.981, 16.668], [-12.079, 20.5, 16.612], [-3.981, 17.66, 15.63], [-10.837, 11.379, 15.642], [-10.084, 23.035, 16.553], [-2.151, 19.826, 16.696], [-6.138, 10.883, 18.789], [-7.483, 13.689, 19.016], [-10.719, 13.824, 18.973], [-13.923, 14.096, 18.807], [-5.901, 16.39, 18.66], [-9.133, 16.488, 18.248], [-12.235, 16.904, 18.651], [-4.319, 13.253, 18.658], [-4.005, 18.768, 18.887], [-7.377, 19.047, 18.938], [-10.472, 19.327, 19.0], [-2.902, 15.868, 18.738], [-5.508, 22.014, 18.876], [-8.55, 22.03, 18.865], [-11.72, 22.227, 19.033], [-7.465, 11.818, 21.499], [-8.919, 14.726, 21.499], [-12.069, 14.968, 21.499], [-4.315, 11.576, 21.499], [-7.223, 17.391, 21.499], [-10.373, 17.634, 21.499], [-13.523, 17.876, 21.499], [-5.769, 14.483, 21.499], [-5.527, 20.057, 21.499], [-8.677, 20.299, 21.499], [-11.827, 20.541, 21.499], [-4.073, 17.149, 21.499], [-10.615, 12.06, 21.499], [-10.131, 23.207, 21.499], [-2.376, 19.814, 21.499], [-5.93, 10.768, 24.068], [-7.384, 13.676, 24.068], [-10.534, 13.918, 24.068], [-13.684, 14.16, 24.068], [-5.688, 16.341, 24.068], [-8.838, 16.584, 24.068], [-11.988, 16.826, 24.068], [-4.234, 13.433, 24.068], [-3.992, 19.007, 24.068], [-7.142, 19.249, 24.068], [-10.292, 19.491, 24.068], [-2.538, 16.099, 24.068], [-5.446, 21.914, 24.068], [-8.596, 22.157, 24.068], [-11.746, 22.399, 24.068]]}, "notes_on_the_results": {"warnings": ["The ceramic's top, from which the height is taken, is at its highest O, and 0.41 Å above the bare face's. Of the atoms in its outer 1 Å, 7 of 10 O have risen by 0.39 to 0.47 Å, 4 of 10 Sr have risen by 0.12 to 0.28 Å and 3 of 10 O have sunk by 0.20 to 0.27 Å. The rest have kept their heights within 0.1 Å."]}, "run_times": ["search of a film's placings with PET-MAD (140 atoms): 115 s on 16 vCPUs (AMD EPYC).", "r²SCAN+rVV10 relaxation of a slab, 5 runs (60 to 140 atoms): 62 to 642 s each on 16 vCPUs (AMD EPYC, Intel Xeon).", "r²SCAN+rVV10 levels of a slab (140 atoms): 81 s on 16 vCPUs (AMD EPYC)."]}